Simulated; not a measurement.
{"formula": "CaGaNpCl6", "space_group": "P-31c", "property": "refractive index and optical absorption", "method": {"name": "r²SCAN+rVV10 by independent particles, moved to HSE06's gap, without excitons, local fields, phonons or spin–orbit coupling", "program": "dft", "known_error": "We have no test on magnets, and in our tests on 54 other crystals with direct gaps over 1.2 eV, it missed the refractive index measured below the gap by 3% on average."}, "notes": ["In a magnet one shift for all transitions is crude, and those within an ion's own shell, which colour many such crystals, are missing. With Np, spin–orbit coupling could lower the edge by anything from almost nothing to about 1.2 eV, and no value from this spectrum is corrected for that. If p, d or f levels of Np form a band edge, spin–orbit coupling mixes them, which can brighten a weak or forbidden transition, though not one that parity forbids. r²SCAN+rVV10 misplaces the f levels of Np, so the transitions from or to them are unreliable.", "Spin–orbit coupling, which is left out, splits a partly filled f shell, and may change the gap and this spectrum markedly.", "The onsets share the error of HSE06's gap. We have no test on such magnets, and in our tests on four magnetic dioxides of actinides HSE06 missed the measured gap by 0.3 eV on average.", "Coordinates of k are in the reciprocal axes of the conventional cell.", "The remaining notes are on the crystal's structure and ground state.", "A partly filled 5f shell has several states in r²SCAN, and a calculation can end in one that is up to 0.1 eV per atom above the lowest, with another gap and another ranking of the magnetic orders.", "The ground state's moments on neptunium are the spins alone, without the orbital moments that spin–orbit coupling brings. The real moments on neptunium, and their order, may be quite different, or they may vanish.", "r²SCAN puts the filled 5f levels of neptunium too high and the empty ones too low, so the real gap may be much wider than r²SCAN's, as it was by 1.5 to 2 eV in our tests of three dioxides.", "With spin–orbit coupling a gap in r²SCAN+rVV10 is usually too narrow, so it needn't be nearer the real one than the gap without.", "r²SCAN+rVV10 can choose the wrong magnetic order, or give one to a crystal that really has none."], "caution": "The crystal's structure or ground state is in some doubt; see the notes after the results.", "values": {"refractive_index_at_long_wavelengths": 1.76, "electronic_permittivity": 3.1, "refractive_index_at_589_nm": 1.79, "refractive_index_at_589_nm_by_polarisation": {"across c": 1.81, "along c": 1.76}, "birefringence_at_long_wavelengths": 0.048, "birefringence_at_589_nm": 0.054, "abbe_number": 33, "onset_of_direct_absorption_at_1_per_μm_eV": 4.76, "onset_above_band_gap_eV": 0.9, "onset_of_direct_absorption_at_10_per_μm_eV": 4.91, "direct_absorption_at_589_nm_per_μm": 0, "efficiency_of_an_ideal_solar_cell_0.5_μm_thick_by_direct_absorption_percent": 0.1}, "structure": {"cell": {"a": 7.163, "c": 12.128}, "sites": [["Ca", "2c", "1/3", "2/3", 0.25], ["Ga", "2b", 0, 0, 0], ["Np", "2d", "2/3", "1/3", 0.25], ["Cl", "12i", -0.0028, 0.3554, 0.6286]], "relaxed_in": "r²SCAN+rVV10", "starting_structure": "a calculated one from the Alexandria database"}, "ground_state": {"method": "r²SCAN+rVV10", "program": "dft", "energy_above_hull_meV_per_atom": 122, "magnetic_order": "ferromagnetic", "kind_of_order_is_decided_in_this_method": false}, "notes_on_the_results": {"notes": ["Every transition is moved up by 1.89 eV, which makes the least direct gap 3.86 eV, as in HSE06. That is also its band gap, to within 0.02 eV.", "The transition across r²SCAN+rVV10's least direct gap, at a point near k = (0.17, 0.06, 0), is forbidden or nearly so: its Kane energy 2|p|²/m is under 0.01 eV. The first transition at that point whose mean Kane energy is 1 eV or more lies 2.50 eV higher.", "Direct absorption that is under 1 per μm, but can still matter in a thick piece, begins at the least direct gap of 3.86 eV.", "The polarisations' onsets lie close together: their spread, from where one reaches 1 per μm to where all do, is 0.01 eV.", "Up to 11 eV, the mean ε₂, smoothed by 0.1 eV, has peaks of 1.3 at 5.1 eV, 3.6 at 6.8 eV and 4.5 at 8.5 eV.", "The remaining notes are on the crystal's structure and ground state.", "The magnetic order is undecided, since the lowest states are too close to rank with confidence. The spins lie 7.2 Å or more apart and hardly couple, so they would be paramagnetic at all but the lowest temperatures."]}, "run_times": {"this_property": ["HSE06 single point with band energies (18 atoms, 18 k-points, bands at 5 k-points, spin-polarised): 9.7 min on 16 vCPUs (Intel Xeon).", "HSE06 single point with band energies (18 atoms, 18 k-points, bands at 5 k-points, spin-polarised): 4.2 min on 32 vCPUs (Intel Xeon).", "PBEsol+U single point, 2 runs (18 atoms, 2×2×2 k-mesh, spin-polarised): 21 to 50 s each on 4 vCPUs (Intel Xeon).", "PBEsol+U search for the lowest filling of the orbitals (18 atoms, 2×2×2 k-mesh, spin-polarised, light settings): 59 s on 4 vCPUs (Intel Xeon).", "r²SCAN+rVV10 single point with independent-particle optics, 2 runs (18 atoms, 75 k-points, spin-polarised): 56 s (1 k-point for the optics, 68 empty bands) and 24 min (129 empty bands, k·p interpolation between the k-points) on 16 vCPUs (Intel Xeon).", "Together these used 12 vCPU-hours."]}}